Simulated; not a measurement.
{"formula": "TlSbP2S6", "space_group": "P2_1", "property": "band gap", "method": {"name": "HSE06, without phonons or spin–orbit coupling, but for the values that name the coupling", "program": "dft", "known_error": "In our tests on 150 semiconductors to which it gave 1 to 4 eV, HSE06 missed the measured gap by 0.3 eV on average, and was up to about 1 eV too narrow in ionic ones."}, "notes": ["HSE06's band edges were sought on its k-mesh, at points where the ground state's bands lie at or near their edges, and where its own levels pointed to a narrower gap. So a place that symmetry doesn't fix is usually taken from those bands, and is only rough.", "The change that spin–orbit coupling makes to the gap is from HSE06 made self-consistent with it.", "In our tests on 16 gaps under 4 eV, HSE06 with the coupling was 0.2 eV narrower than measured on average, and it can be 1 eV narrower in an ionic crystal.", "Coordinates of k are in the reciprocal axes of the conventional cell."], "values": {"band_gap_eV": 2.63, "gap_type": "indirect", "valence_top_at": "zone-boundary point k = (0.5, 0, 0)", "conduction_bottom_at": "near k = (0.43, 0, 0.32)", "least_direct_gap_eV": 2.68, "least_direct_gap_at": "near k = (0.45, 0, 0.23)", "band_gap_with_spin_orbit_eV": 2.55, "least_direct_gap_with_spin_orbit_eV": 2.61}, "measured": ["Measured: band gap 2.34 eV (powder, diffuse reflectance)."], "structure": {"cell": {"a": 6.592, "b": 7.667, "c": 9.597, "beta": 91.13}, "sites": [["Tl", "2a", 0.1898, 0, 0.006], ["Sb", "2a", 0.3159, 0.7119, 0.4834], ["P", "2a", 0.1939, 0.2917, 0.3259], ["P", "2a", 0.3002, 0.5106, 0.1916], ["S", "2a", 0.0707, 0.7062, 0.7529], ["S", "2a", 0.0897, 0.6964, 0.2291], ["S", "2a", 0.1683, 0.4069, 0.5206], ["S", "2a", 0.3309, 0.4247, 0.0003], ["S", "2a", 0.4123, 0.1014, 0.3245], ["S", "2a", 0.441, 0.0863, 0.6991]], "relaxed_in": "r²SCAN+rVV10", "starting_structure": "a calculated one from the Materials Project"}, "ground_state": {"method": "r²SCAN+rVV10", "program": "dft", "energy_above_hull_meV_per_atom": 0, "band_gap_eV": 2.14, "band_gap_with_spin_orbit_eV": 2.08, "magnetic_order": "none"}, "notes_on_the_results": {"notes": ["At their nearest, the two edges' k-points lie 0.22 Å⁻¹ apart."]}, "run_times": {"this_property": ["HSE06 single point with band energies (20 atoms, 24 k-points, bands at 7 k-points): 38 s on 32 vCPUs (AMD EPYC).", "HSE06 single point with band energies (20 atoms, 8 k-points, bands at 2 k-points): 29 s on 16 vCPUs (AMD EPYC).", "HSE06+SOC single point with band energies (20 atoms, 8 k-points, bands at 2 k-points): 1.8 min on 32 vCPUs (AMD EPYC).", "Together these used 85 vCPU-minutes."]}}